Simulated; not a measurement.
{"formula": "NaNb3O8", "space_group": "Ibam", "property": "Seebeck coefficient against doping and temperature", "of": {"carriers": "holes"}, "method": {"name": "Boltzmann equation at a constant relaxation time, on HSE06's bands with spin–orbit coupling, as our own script fitted them to its levels and r²SCAN's", "program": "The DFT code and BoltzTraP2 26.3.1", "known_error": "In our only tests with gaps over 1 eV in r²SCAN, on three oxides and TiCoSb, whose gaps reach 2.2 eV, it fell short of all 14 measured coefficients, typically by a third."}, "notes": ["BoltzTraP2 interpolated the bands from 319 k-points that symmetry leaves distinct, and misses further points near the edges by about 1 meV.", "Each mass is that of one parabolic band with as many holes and the same conductivity or Seebeck coefficient.", "While one sign of carrier conducts, the coefficient depends on how the relaxation time changes with energy, and not on its length. The second set of values has scattering in proportion to the density of states, which in doped crystals missed measurements by more, nearly always falling short, and sometimes had the wrong sign.", "Doping only moves the Fermi level in the static crystal's bands, which is crude at 10²¹ per cm³. Phonon drag and polarons are left out, and whether the crystal can be so doped or so heated isn't calculated.", "The remaining notes are on the crystal's structure and ground state.", "A real form can lie above another if it is made at high pressure or temperature. DFT can also misrank two forms, as r²SCAN puts rutile above anatase, and hcp Co above bcc.", "The gap in r²SCAN is typically 20 to 30% too narrow, by our tests."], "caution": "Some of these results are doubtful; see the notes after them.", "values": {"net_doping_per_cm3": [1e+18, 1e+19, 1e+20, 1e+21], "seebeck_coefficient_microvolt_per_K": {"300 K": [695, 496, 298, 101], "600 K": [750, 551, 353, 155], "900 K": [783, 584, 386, 188]}, "seebeck_coefficient_with_scattering_by_density_of_states_microvolt_per_K": {"300 K": [688, 490, 293, 101], "600 K": [741, 543, 344, 143], "900 K": [764, 566, 367, 165]}, "seebeck_coefficient_by_axis_microvolt_per_K": {"a": {"300 K": [697, 499, 301, 106], "600 K": [774, 576, 378, 190], "900 K": [827, 629, 431, 238]}, "b": {"300 K": [704, 506, 307, 104], "600 K": [767, 569, 371, 177], "900 K": [809, 611, 412, 217]}, "c": {"300 K": [693, 495, 296, 100], "600 K": [745, 547, 348, 149], "900 K": [774, 576, 378, 178]}}, "conductivity_over_relaxation_time_1e18_per_ohm_m_s": {"300 K": [0.017, 0.17, 1.7, 16], "600 K": [0.016, 0.16, 1.6, 15], "900 K": [0.014, 0.14, 1.4, 13]}, "conductivity_over_relaxation_time_by_axis_1e18_per_ohm_m_s": {"a": {"300 K": [0.0021, 0.021, 0.21, 2.0], "600 K": [0.0021, 0.021, 0.21, 2.1], "900 K": [0.0021, 0.021, 0.22, 2.2]}, "b": {"300 K": [0.0069, 0.069, 0.69, 6.8], "600 K": [0.0069, 0.069, 0.69, 6.8], "900 K": [0.0067, 0.067, 0.67, 6.7]}, "c": {"300 K": [0.043, 0.43, 4.3, 40], "600 K": [0.038, 0.38, 3.8, 36], "900 K": [0.033, 0.33, 3.3, 30]}}, "fermi_level_below_the_valence_band_top_eV": {"300 K": [-0.15, -0.09, -0.03, 0.06], "600 K": [-0.35, -0.23, -0.11, 0.04], "900 K": [-0.56, -0.38, -0.2, 0.0]}, "conductivity_mass_in_electron_masses": {"300 K": [1.6, 1.6, 1.6, 1.7], "600 K": [1.8, 1.8, 1.8, 1.9], "900 K": [2.0, 2.0, 2.0, 2.2]}, "seebeck_mass_in_electron_masses": {"300 K": [4.8, 4.7, 4.6, 3.6], "600 K": [3.6, 3.6, 3.6, 3.2], "900 K": [3.1, 3.1, 3.1, 2.9]}, "highest_power_factor_over_relaxation_time_1e10_W_per_m_K2_s": {"300 K": 21, "600 K": 36, "900 K": 46}, "doping_at_that_power_factor_per_cm3": {"300 K": 4e+20, "600 K": 8e+20, "900 K": 1e+21}, "seebeck_coefficient_at_that_power_factor_microvolt_per_K": {"300 K": 178, "600 K": 178, "900 K": 188}, "gap_of_these_bands_eV": 3.79}, "structure": {"cell": {"a": 7.35, "b": 10.272, "c": 7.089}, "sites": [["Na", "4a", 0, 0, 0.25], ["Nb", "4b", 0.5, 0, 0.25], ["Nb", "8j", 0.2467, 0.2371, 0], ["O", "8j", 0.0183, 0.1653, 0], ["O", "8j", 0.1038, 0.5789, 0], ["O", "16k", 0.1992, 0.3619, 0.1995]], "relaxed_in": "r²SCAN", "starting_structure": "a measured one from the Crystallography Open Database"}, "ground_state": {"method": "r²SCAN", "program": "dft", "energy_above_hull_meV_per_atom": 13, "magnetic_order": "none"}, "notes_on_the_results": {"notes": ["The bands are r²SCAN's, corrected by a fit to HSE06's own levels at 36 k-points. Near the edges the fit misses a point that is left out of it by about 4 meV, on average.", "The bands have a gap of 3.79 eV, against a gap of 2.77 eV in r²SCAN with spin–orbit coupling.", "Within 0.3 eV of their top, the valence bands have maxima at a point near k = (0, 0.39, 0) (2 valleys) and at Γ (one valley, 0.21 eV lower). Here k is in the reciprocal axes of the conventional cell. Valleys with a barrier of under 15 meV between them count as one.", "The values without an axis are for grains of all orientations side by side. It can conduct under 5% as well along a as it does at best, so the coefficient there is of little use.", "The highest power factor is sought among the dopings of 10¹⁷ to 10²¹ per cm³ that give the coefficient the carriers' own sign, and leave the Fermi level within 0.5 eV of the gap. At 900 K it is still rising at one of those limits.", "The remaining notes are on the crystal's structure and ground state.", "The crystal lies 13 meV per atom above another structure of this formula, one built by analogy with a form of LiNb₃O₈, in space group P2_1/c."]}, "run_times": {"this_property": ["r²SCAN+SOC single point with band energies, 9 runs (24 atoms, 45 k-points): from 11 s (bands at 2 k-points) to 47 s (bands at 71 k-points) on 16 vCPUs (AMD EPYC), summing to 4.3 min.", "Gaussian-process model of a hybrid's correction to the bands, 3 runs: 3 to 5 s each on 4 vCPUs (Intel Xeon), summing to 11 s.", "HSE06+SOC single point with band energies, 4 runs (24 atoms, 16 k-points, light settings): from 42 s (bands at 6 k-points) to 74 s (bands at 9 k-points) on 32 vCPUs, summing to 3.9 min.", "BoltzTraP2, band interpolation and Boltzmann transport (24 atoms, 17 bands, 319 irreducible k-points): 6 s on 4 vCPUs (Intel Xeon).", "BoltzTraP2, band interpolation and search for valleys (24 atoms, 17 bands, 319 irreducible k-points): 3 s on 4 vCPUs (Intel Xeon).", "Together these used 3.3 vCPU-hours."]}}